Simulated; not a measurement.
{"material": "amorphous SiO₂/largely crystalline HfO₂ with an oxide layer of B, at 3.6×10¹⁴ cations/cm²", "family": "thinner and thicker dipole layers between amorphous silica and largely crystalline hafnia", "design": {"dopant": "B", "codopant": null, "share": 50, "cations": 4}, "added_cations_1e14_per_cm2": {"B": 3.63}, "method": "Learned potentials made this structure. NEP89 quenched the two films, and PET-MAD relaxed them, and then, with every mass set to 25 u, melted the middle of the stack at 5000 K, held it at 3200 K for 4.5 ps, cooled it to 1400 K in 9 ps and then to 100 K, and relaxed it. r²SCAN at 500 eV (PAW, Γ point, dipole correction) then relaxed it for up to 12 steps, towards 0.12 eV/Å. Atoms tagged 0 stayed where the potentials put them, and those tagged 2 moved as one body. The undoped stacks' and crystalline oxides' values were calculated beforehand in the DFT code, with the same PAW files. A threshold shift is the vacuum step of a blank, which is the same stack with a layer of HfO₂, less this stack's. The blank's layer has as many cations as this one. What HSE06 adds to the blank is taken from a blank with eight. No cell was tested for whether bonds still join the silica to the hafnia.", "check_against_measurements": "At this dose the method failed its check. With La, Al and Y, mean shifts from the blank were 0.165 V off, where predicting no shift gives 0.166, though the three came out in the measured order. From the stack with no layer, which wasn't the check's zero, they were 0.05 V off. The measured values were interpolated or scaled from other doses, and the other elements and quantities are unchecked at this one. No measured shift was compared for B.", "limits": "There is no silicon channel, gate metal or fixed charge, and the layer was put at the interface by hand. The potentials have no explicit long-range electrostatics. PET-MAD's energies favour large dipoles more than r²SCAN's do, so it probably exaggerates differences between layers. The slab's free faces can set its gap. The melt's height is fixed by an assumed volume for each oxide, which the added thickness mostly repeats.", "note": "This is one small glass. Its step scatters from glass to glass by 0.6 to 1.2 V, depending on the layer, so only the mean of many is a prediction. A state's shares are as the DFT code divides it among the atoms, and another division would give other shares.", "zero_of_the_shifts": "The blank only adds HfO₂ to HfO₂, which should shift nothing, yet its vacuum step lies 0.21 ± 0.05 V from that of the stack with no layer, for an unknown cause. So the zero of these shifts is unsure by about that much, and those from the blank were mostly more negative than the measured ones. This layer's mean shift is negative from the blank and positive from the stack with no layer, so the calculation doesn't show which way it moves a threshold.", "threshold_shift_of_all_cells_V": {"mean": -0.098, "standard_error": 0.08, "cells": 127, "mean_from_the_stack_with_no_layer": 0.111}, "r2SCAN": {"vacuum_step_hafnia_less_silica_eV": -2.41, "slab_gap_eV": 3.42, "highest_filled_state_shares": {"Si": 0.04, "O": 0.95, "Hf": 0.01, "B": 0.0}, "lowest_empty_state_shares": {"Si": 0.0, "O": 0.39, "Hf": 0.6, "B": 0.0}, "threshold_shift_V": 1.008, "largest_force_left_eV_per_angstrom": 0.073, "dopants": {"B": {"effective_coordination_number": 2.94, "oxygen_bond_angstrom": 1.376, "share_of_its_oxygens_on_Si": 0.25, "share_of_its_oxygens_on_Hf": 0.75}}, "Si_O_Si_bridges": 44, "oxygens_on_one_Si": 8, "O_O_bonds": 0}, "structure_from_the_learned_potentials": {"cell_angstrom": [10.5, 10.5, 28.0], "elements": "Si O O Si Si Si Si O O Si Si O Si O O O O O O Si O O Si O O O O Si O Si O Si O O O O O O Si O O O Si O Si O Si Si O Si O Si Si O O Si O O O O O O O Si O Si O O O O O O O O O Hf Hf Hf O O O Hf O Hf O Hf O Hf Hf Hf O O O Hf O O Hf Hf O O Hf Hf O O O Hf O O Hf O O Hf O O O O O Hf Hf O O Hf O O Hf O O Hf Hf O O O O O O O O O O O Hf O O O O O O B B B O O O B", "tags": "0001100000110101011101100110010111110111010011111000110111100100101010101212122222122221221121121121212111221112112121221122122221112112112111221111111111", "positions_angstrom": [[0.76, 0.581, 6.143], [4.452, 4.374, 8.309], [8.65, 3.185, 7.032], [3.985, 4.472, 12.502], [9.71, 4.761, 10.778], [4.683, 7.5, 6.842], [5.706, 1.906, 6.235], [0.191, 9.733, 6.849], [2.17, 0.05, 5.49], [8.631, 1.666, 6.443], [6.284, 7.229, 10.887], [4.712, 7.002, 10.515], [9.533, 9.768, 7.992], [10.102, 2.291, 14.058], [4.379, 6.017, 6.229], [10.407, 3.529, 11.606], [1.183, 1.844, 7.068], [1.626, 0.071, 10.573], [8.179, 4.888, 11.259], [6.01, 0.95, 13.787], [5.341, 3.475, 5.97], [5.836, 10.329, 9.597], [3.173, 2.008, 13.827], [3.704, 10.429, 7.745], [3.813, 7.754, 8.198], [4.115, 9.834, 11.44], [0.022, 6.168, 10.974], [9.352, 4.511, 7.636], [2.787, 3.875, 6.332], [9.646, 2.364, 12.479], [4.206, 8.718, 5.852], [7.095, 4.797, 12.474], [9.962, 9.936, 9.518], [7.583, 4.997, 14.064], [9.904, 3.053, 16.526], [6.247, 0.778, 12.164], [7.197, 1.58, 5.692], [6.569, 8.732, 11.417], [3.221, 4.338, 9.404], [6.632, 6.401, 12.228], [8.646, 0.603, 7.685], [3.595, 4.127, 10.95], [1.56, 3.396, 7.279], [2.054, 3.38, 8.824], [3.344, 7.174, 9.66], [3.467, 5.911, 13.088], [0.935, 7.386, 11.587], [3.056, 0.527, 11.099], [2.186, 7.826, 10.611], [7.62, 7.162, 7.991], [9.89, 1.242, 5.449], [4.726, 0.668, 8.775], [5.721, 10.069, 11.208], [2.762, 1.307, 12.443], [8.622, 8.436, 7.988], [0.107, 10.195, 10.958], [7.143, 6.906, 9.534], [3.798, 1.38, 9.911], [5.59, 4.134, 12.52], [9.582, 4.357, 9.232], [0.354, 4.46, 7.0], [0.078, 8.772, 11.765], [4.675, 0.869, 5.515], [4.265, 4.461, 6.684], [9.854, 0.903, 11.76], [3.661, 10.243, 6.12], [2.583, 5.807, 9.292], [8.454, 5.859, 7.407], [8.123, 2.962, 12.756], [5.608, 1.663, 7.852], [4.736, 1.845, 14.166], [6.298, 7.531, 7.104], [10.125, 4.888, 18.723], [6.554, 1.515, 22.548], [7.488, 3.632, 16.647], [5.116, 1.514, 21.022], [6.121, 4.908, 17.365], [10.371, 5.009, 21.018], [6.228, 10.262, 20.736], [8.999, 5.008, 22.486], [3.702, 6.769, 20.543], [10.366, 1.513, 21.02], [7.578, 4.989, 18.805], [5.113, 8.515, 21.028], [3.7, 10.267, 20.54], [7.701, 10.262, 22.12], [8.96, 3.253, 20.535], [8.909, 6.596, 18.488], [7.704, 6.761, 22.121], [7.704, 3.258, 22.118], [4.937, 9.619, 16.498], [0.282, 6.978, 17.368], [3.742, 8.519, 22.5], [8.27, 6.787, 14.942], [4.79, 4.976, 18.986], [8.954, 6.763, 20.536], [3.726, 10.29, 18.276], [8.803, 10.458, 18.43], [1.302, 8.514, 22.548], [7.776, 8.378, 18.772], [2.451, 6.763, 22.125], [8.751, 3.172, 18.33], [6.237, 3.262, 20.727], [5.491, 9.943, 14.131], [1.828, 3.171, 17.121], [3.475, 3.385, 18.28], [0.987, 3.261, 20.727], [6.56, 5.01, 22.548], [0.849, 5.008, 16.593], [9.918, 10.462, 16.445], [2.2, 8.242, 18.196], [2.453, 3.261, 22.122], [7.61, 6.61, 16.826], [10.37, 8.617, 18.879], [0.98, 6.763, 20.734], [4.862, 8.559, 18.884], [0.978, 10.264, 20.734], [6.343, 8.29, 17.366], [2.449, 10.264, 22.124], [8.994, 8.513, 22.491], [7.628, 1.48, 18.476], [3.61, 6.755, 18.486], [3.744, 1.514, 22.497], [3.709, 3.26, 20.539], [0.888, 1.51, 16.398], [6.229, 6.764, 20.737], [1.307, 5.011, 22.548], [10.365, 8.514, 21.02], [5.12, 5.011, 21.024], [10.153, 1.514, 18.81], [6.288, 8.075, 15.274], [7.795, 9.714, 16.68], [8.95, 10.264, 20.534], [5.043, 6.661, 17.102], [4.447, 1.539, 18.78], [6.554, 8.512, 22.551], [2.084, 0.454, 17.593], [9.132, 8.601, 15.024], [1.302, 1.517, 22.549], [4.705, 3.636, 16.845], [8.382, 3.093, 14.877], [2.372, 5.332, 18.041], [3.748, 5.012, 22.493], [8.994, 1.508, 22.493], [7.246, 1.459, 14.685], [1.334, 6.898, 13.094], [2.184, 1.461, 14.953], [5.53, 9.213, 15.236], [0.846, 7.987, 18.113], [8.952, 9.594, 15.92], [9.669, 5.57, 15.493], [1.949, 5.642, 15.036], [3.068, 3.57, 13.482], [2.254, 6.115, 13.776]]}, "structure_after_r2SCAN": {"cell_angstrom": [10.5, 10.5, 28.0], "elements": "Si O O Si Si Si Si O O Si Si O Si O O O O O O Si O O Si O O O O Si O Si O Si O O O O O O Si O O O Si O Si O Si Si O Si O Si Si O O Si O O O O O O O Si O Si O O O O O O O O O Hf Hf Hf O O O Hf O Hf O Hf O Hf Hf Hf O O O Hf O O Hf Hf O O Hf Hf O O O Hf O O Hf O O Hf O O O O O Hf Hf O O Hf O O Hf O O Hf Hf O O O O O O O O O O O Hf O O O O O O B B B O O O B", "tags": "0001100000110101011101100110010111110111010011111000110111100100101010101212122222122221221121121121212111221112112121221122122221112112112111221111111111", "positions_angstrom": [[0.76, 0.581, 6.143], [4.452, 4.374, 8.309], [8.65, 3.185, 7.032], [4.139, 4.296, 12.443], [9.866, 4.751, 10.751], [4.683, 7.5, 6.842], [5.706, 1.906, 6.235], [0.191, 9.733, 6.849], [2.17, 0.05, 5.49], [8.631, 1.666, 6.443], [6.36, 7.229, 10.842], [4.802, 6.997, 10.485], [9.533, 9.768, 7.992], [10.573, 2.283, 13.884], [4.379, 6.017, 6.229], [10.687, 3.526, 11.45], [1.183, 1.844, 7.068], [1.821, -0.099, 10.484], [8.398, 4.925, 11.405], [6.396, 0.816, 13.662], [5.341, 3.475, 5.97], [5.849, 10.275, 9.517], [3.42, 1.774, 13.798], [3.704, 10.429, 7.745], [3.813, 7.754, 8.198], [4.303, 9.86, 11.519], [0.16, 6.162, 10.93], [9.352, 4.511, 7.636], [2.787, 3.875, 6.332], [10.028, 2.314, 12.341], [4.206, 8.718, 5.852], [7.162, 4.869, 12.436], [10.059, 9.872, 9.489], [7.674, 4.866, 14.014], [10.358, 2.75, 16.432], [6.524, 0.767, 12.02], [7.197, 1.58, 5.692], [6.73, 8.724, 11.301], [3.249, 4.286, 9.416], [6.679, 6.415, 12.202], [8.646, 0.603, 7.685], [3.668, 3.946, 10.929], [1.56, 3.396, 7.279], [2.054, 3.38, 8.824], [3.422, 7.148, 9.662], [3.568, 5.741, 12.933], [1.076, 7.34, 11.588], [3.172, 0.46, 11.104], [2.325, 7.816, 10.656], [7.62, 7.162, 7.991], [9.89, 1.242, 5.449], [4.726, 0.668, 8.775], [5.885, 10.068, 11.13], [2.776, 1.25, 12.419], [8.622, 8.436, 7.988], [0.292, 10.097, 10.885], [7.209, 6.816, 9.524], [3.868, 1.376, 9.944], [5.764, 4.051, 12.384], [9.582, 4.357, 9.232], [0.354, 4.46, 7.0], [0.213, 8.716, 11.761], [4.675, 0.869, 5.515], [4.265, 4.461, 6.684], [10.144, 0.855, 11.655], [3.661, 10.243, 6.12], [2.646, 5.771, 9.39], [8.454, 5.859, 7.407], [8.514, 2.815, 12.67], [5.608, 1.663, 7.852], [4.958, 1.413, 14.06], [6.298, 7.531, 7.104], [10.572, 4.565, 18.533], [7.044, 1.176, 22.344], [7.928, 3.302, 16.528], [5.606, 1.175, 20.818], [6.559, 4.594, 17.138], [10.862, 4.67, 20.814], [6.719, 9.924, 20.531], [9.489, 4.669, 22.282], [4.193, 6.43, 20.338], [10.856, 1.174, 20.815], [8.009, 4.682, 18.63], [5.604, 8.176, 20.823], [4.191, 9.928, 20.335], [8.192, 9.923, 21.916], [9.451, 2.914, 20.33], [9.33, 6.267, 18.307], [8.194, 6.422, 21.916], [8.195, 2.919, 21.914], [5.457, 9.337, 16.274], [0.636, 6.619, 17.123], [4.233, 8.18, 22.296], [8.697, 6.499, 14.772], [5.26, 4.652, 18.776], [9.444, 6.424, 20.331], [4.299, 10.012, 18.064], [9.244, 10.094, 18.242], [1.792, 8.175, 22.343], [8.212, 8.062, 18.591], [2.942, 6.424, 21.92], [9.16, 2.847, 18.156], [6.728, 2.923, 20.522], [6.21, 9.721, 13.958], [2.266, 2.85, 17.049], [3.957, 3.067, 18.093], [1.478, 2.922, 20.523], [7.05, 4.67, 22.343], [1.213, 4.618, 16.461], [10.379, 10.102, 16.306], [2.605, 7.832, 17.906], [2.944, 2.922, 21.917], [8.059, 6.306, 16.652], [10.827, 8.252, 18.674], [1.471, 6.424, 20.53], [5.319, 8.234, 18.68], [1.469, 9.925, 20.529], [6.785, 7.958, 17.164], [2.94, 9.926, 21.92], [9.485, 8.174, 22.286], [8.099, 1.132, 18.347], [4.038, 6.429, 18.268], [4.235, 1.175, 22.292], [4.2, 2.921, 20.334], [1.291, 1.163, 16.473], [6.72, 6.425, 20.532], [1.798, 4.672, 22.343], [10.856, 8.175, 20.816], [5.611, 4.672, 20.819], [10.648, 1.15, 18.591], [6.768, 7.755, 15.069], [8.238, 9.402, 16.486], [9.441, 9.925, 20.329], [5.475, 6.35, 16.887], [5.01, 1.237, 18.596], [7.045, 8.174, 22.346], [2.594, 0.124, 17.572], [9.602, 8.276, 14.86], [1.792, 1.178, 22.344], [5.133, 3.334, 16.622], [8.839, 3.005, 14.687], [2.815, 5.003, 17.854], [4.238, 4.673, 22.288], [9.485, 1.169, 22.288], [7.565, 1.422, 14.57], [1.466, 6.794, 13.085], [2.501, 1.174, 14.958], [6.105, 8.958, 15.022], [1.259, 7.609, 17.859], [9.41, 9.263, 15.751], [9.952, 5.068, 15.255], [2.188, 5.427, 14.921], [3.451, 3.366, 13.566], [2.407, 5.961, 13.677]]}, "run_times": ["melt and quench of 2 cells with the learned potential PET-MAD, 64 runs (154 atoms): 2,157 to 5,452 s each on 4 vCPUs (AMD EPYC, Intel Xeon).", "r²SCAN relaxation, 128 runs (154 atoms): 102 to 802 s each on 16 vCPUs (AMD EPYC, Intel Xeon).", "HSE06 single point, 4 runs (154 atoms): 323 to 417 s each on 16 vCPUs (AMD EPYC)."]}